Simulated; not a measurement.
{"formula": "InRhO3", "space_group": "Pnma", "property": "Seebeck coefficient against doping and temperature", "of": {"carriers": "holes"}, "method": {"name": "Boltzmann equation at a constant relaxation time, on r²SCAN's bands with spin–orbit coupling", "program": "The DFT code and BoltzTraP2 26.3.1", "known_error": "In our tests on 18 doped crystals with gaps under 1 eV in r²SCAN, it missed 76 measured coefficients by 24 μV/K in the median, and nine in ten by under 100."}, "notes": ["BoltzTraP2 interpolated the bands from 191 k-points that symmetry leaves distinct, and misses further points near the edges by about 1 meV.", "Each mass is that of one parabolic band with as many holes and the same conductivity or Seebeck coefficient. Those are of the holes alone, and count the undoped crystal's own among them.", "The values without an axis are for grains of all orientations side by side.", "While one sign of carrier conducts, the coefficient depends on how the relaxation time changes with energy, and not on its length. The second set of values has scattering in proportion to the density of states, which in doped crystals missed measurements by more, nearly always falling short, and sometimes had the wrong sign.", "Doping only moves the Fermi level in the static crystal's bands, which is crude at 10²¹ per cm³. Phonon drag and polarons are left out, and whether the crystal can be so doped or so heated isn't calculated.", "The remaining notes are on the crystal's structure and ground state.", "A real form can lie above another if it is made at high pressure or temperature. DFT can also misrank two forms, as r²SCAN puts rutile above anatase, and hcp Co above bcc.", "The gap of an oxide of Zn, Cd, In or tetravalent Sn in r²SCAN is often half the real one."], "caution": "Some of these results are doubtful; see the notes after them.", "values": {"net_doping_per_cm3": [1e+18, 1e+19, 1e+20, 1e+21], "seebeck_coefficient_microvolt_per_K": {"300 K": [668, 471, 288, 143], "600 K": [780, 588, 391, 202], "900 K": [-83, 529, 430, 235]}, "seebeck_coefficient_with_scattering_by_density_of_states_microvolt_per_K": {"300 K": [542, 345, 163, 72], "600 K": [636, 487, 295, 135], "900 K": [-439, 173, 358, 180]}, "seebeck_coefficient_by_axis_microvolt_per_K": {"a": {"300 K": [664, 468, 286, 150], "600 K": [792, 596, 400, 212], "900 K": [392, 609, 440, 244]}, "b": {"300 K": [668, 471, 285, 130], "600 K": [748, 565, 367, 174], "900 K": [-466, 330, 400, 206]}, "c": {"300 K": [672, 475, 292, 146], "600 K": [788, 594, 397, 208], "900 K": [109, 571, 436, 241]}}, "conductivity_over_relaxation_time_1e18_per_ohm_m_s": {"300 K": [0.011, 0.11, 1.1, 11], "600 K": [0.0098, 0.098, 0.97, 9.3], "900 K": [0.045, 0.092, 0.83, 7.9]}, "conductivity_over_relaxation_time_by_axis_1e18_per_ohm_m_s": {"a": {"300 K": [0.013, 0.13, 1.2, 12], "600 K": [0.011, 0.11, 1.1, 11], "900 K": [0.032, 0.1, 0.99, 9.6]}, "b": {"300 K": [0.0088, 0.088, 0.87, 7.9], "600 K": [0.0068, 0.068, 0.67, 6.1], "900 K": [0.061, 0.064, 0.5, 4.6]}, "c": {"300 K": [0.013, 0.13, 1.3, 12], "600 K": [0.011, 0.11, 1.1, 11], "900 K": [0.043, 0.11, 0.99, 9.5]}}, "undoped_seebeck_coefficient_microvolt_per_K": {"600 K": -346, "900 K": -246}, "undoped_seebeck_coefficient_with_scattering_by_density_of_states_microvolt_per_K": {"600 K": -728, "900 K": -471}, "undoped_seebeck_coefficient_by_axis_microvolt_per_K": {"a": {"600 K": 179, "900 K": 252}, "b": {"600 K": -707, "900 K": -551}, "c": {"600 K": -160, "900 K": -63}}, "undoped_conductivity_over_relaxation_time_1e18_per_ohm_m_s": {"600 K": 0.0011, "900 K": 0.048}, "undoped_conductivity_over_relaxation_time_by_axis_1e18_per_ohm_m_s": {"a": {"600 K": 0.00074, "900 K": 0.029}, "b": {"600 K": 0.0016, "900 K": 0.073}, "c": {"600 K": 0.001, "900 K": 0.043}}, "undoped_carriers_of_each_sign_per_cm3": {"600 K": 3.6e+16, "900 K": 1.9e+18}, "fermi_level_below_the_valence_band_top_eV": {"300 K": [-0.12, -0.06, 0.0, 0.09], "600 K": [-0.32, -0.2, -0.08, 0.05], "900 K": [-0.48, -0.37, -0.19, 0.0]}, "conductivity_mass_in_electron_masses": {"300 K": [2.5, 2.5, 2.5, 2.7], "600 K": [2.9, 2.9, 2.9, 3.0], "900 K": [3.4, 3.4, 3.4, 3.6]}, "seebeck_mass_in_electron_masses": {"300 K": [3.9, 3.9, 4.3, 5.7], "600 K": [4.8, 4.8, 4.9, 4.9], "900 K": [4.4, 4.4, 4.4, 4.3]}, "highest_power_factor_over_relaxation_time_1e10_W_per_m_K2_s": {"300 K": 22, "600 K": 38, "900 K": 44}, "doping_at_that_power_factor_per_cm3": {"300 K": 1e+21, "600 K": 1e+21, "900 K": 1e+21}, "seebeck_coefficient_at_that_power_factor_microvolt_per_K": {"300 K": 143, "600 K": 202, "900 K": 235}, "gap_of_these_bands_eV": 0.91}, "structure": {"cell": {"a": 5.435, "b": 7.729, "c": 5.255}, "sites": [["In", "4c", 0.0646, 0.25, 0.4744], ["Rh", "4a", 0, 0, 0], ["O", "4c", 0.431, 0.25, 0.6374], ["O", "8d", 0.1983, 0.5775, 0.695]], "relaxed_in": "r²SCAN", "starting_structure": "a calculated one from the Materials Project"}, "ground_state": {"method": "r²SCAN", "program": "dft", "energy_above_hull_meV_per_atom": 47, "magnetic_order": "none"}, "notes_on_the_results": {"notes": ["The undoped crystal's own electrons and holes change the coefficient by 10 μV/K or more up to 10¹⁹ per cm³ at 900 K, and the second set's often at heavier doping and lower temperature too. Those values, of which some even have their sign reversed, hang on the gap, and on giving electrons and holes the same relaxation time. r²SCAN usually makes a gap too narrow. HSE06 gives these bands a gap of 2.17 eV.", "The bands have a gap of 0.91 eV, against a gap of 0.92 eV without spin–orbit coupling.", "Within 0.3 eV of their top, the valence bands have maxima at Γ (one valley) and at the zone-boundary point k = (0.5, 0, 0.5) (one valley, 0.10 eV lower). Here k is in the reciprocal axes of the conventional cell. Valleys with a barrier of under 15 meV between them count as one.", "The undoped values hang on the gap, and the coefficient above all on the assumption that electrons and holes have the same relaxation time. At 600 K they hold only for a perfect crystal, since a real one's defects can outnumber so few carriers. At 300 K the gap is too wide for the sums to give them.", "The highest power factor is sought among the dopings of 10¹⁷ to 10²¹ per cm³ that give the coefficient the carriers' own sign, and leave the Fermi level within 0.5 eV of the gap. At 300, 600 and 900 K it is still rising at one of those limits.", "The remaining notes are on the crystal's structure and ground state.", "Another structure of this formula, one from the Materials Project in space group P2_1/c, lies 30 meV per atom below the crystal."]}, "run_times": {"this_property": ["r²SCAN+SOC single point with band energies, 3 runs (20 atoms, 90 k-points): from 29 s (bands at 29 k-points) to 72 s (bands at 149 k-points) on 16 vCPUs (AMD EPYC), summing to 2.3 min.", "BoltzTraP2, band interpolation and Boltzmann transport (20 atoms, 18 bands, 191 irreducible k-points): 7 s on 4 vCPUs (AMD EPYC).", "BoltzTraP2, band interpolation and search for valleys (20 atoms, 18 bands, 191 irreducible k-points): 3 s on 4 vCPUs (AMD EPYC).", "Together these used 37 vCPU-minutes."]}}